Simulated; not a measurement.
{"formula": "LaSeF", "space_group": "P-6m2", "property": "Seebeck coefficient against doping and temperature", "of": {"carriers": "holes"}, "method": {"name": "Boltzmann equation at a constant relaxation time, on HSE06's bands with spin–orbit coupling, as our own script fitted them to its levels and r²SCAN's", "program": "The DFT code and BoltzTraP2 26.3.1", "known_error": "In our only tests with gaps over 1 eV in r²SCAN, on three oxides and TiCoSb, whose gaps reach 2.2 eV, it fell short of all 14 measured coefficients, typically by a third."}, "notes": ["BoltzTraP2 interpolated the bands from 86 k-points that symmetry leaves distinct, and misses further points near the edges by about 1 meV.", "Each mass is that of one parabolic band with as many holes and the same conductivity or Seebeck coefficient.", "The values without an axis are for grains of all orientations side by side.", "While one sign of carrier conducts, the coefficient depends on how the relaxation time changes with energy, and not on its length. The second set of values has scattering in proportion to the density of states, which in doped crystals missed measurements by more, nearly always falling short, and sometimes had the wrong sign.", "Doping only moves the Fermi level in the static crystal's bands, which is crude at 10²¹ per cm³. Phonon drag and polarons are left out, and whether the crystal can be so doped or so heated isn't calculated.", "The remaining notes are on the crystal's structure and ground state.", "The gap in r²SCAN is typically 20 to 30% too narrow, by our tests."], "caution": "Some of these results are doubtful; see the notes after them.", "values": {"net_doping_per_cm3": [1e+18, 1e+19, 1e+20, 1e+21], "seebeck_coefficient_microvolt_per_K": {"300 K": [474, 285, 141, 46], "600 K": [608, 412, 230, 89], "900 K": [679, 481, 290, 129]}, "seebeck_coefficient_with_scattering_by_density_of_states_microvolt_per_K": {"300 K": [378, 191, 69, 20], "600 K": [508, 313, 145, 43], "900 K": [584, 387, 203, 66]}, "seebeck_coefficient_by_axis_microvolt_per_K": {"a": {"300 K": [462, 273, 133, 46], "600 K": [600, 404, 224, 89], "900 K": [674, 477, 286, 129]}, "c": {"300 K": [510, 319, 157, 46], "600 K": [627, 430, 241, 89], "900 K": [688, 490, 296, 128]}}, "conductivity_over_relaxation_time_1e18_per_ohm_m_s": {"300 K": [0.032, 0.31, 2.7, 23], "600 K": [0.027, 0.26, 2.5, 22], "900 K": [0.024, 0.24, 2.4, 21]}, "conductivity_over_relaxation_time_by_axis_1e18_per_ohm_m_s": {"a": {"300 K": [0.036, 0.34, 2.7, 22], "600 K": [0.027, 0.27, 2.5, 22], "900 K": [0.024, 0.24, 2.4, 21]}, "c": {"300 K": [0.024, 0.24, 2.5, 24], "600 K": [0.025, 0.25, 2.5, 24], "900 K": [0.024, 0.24, 2.4, 23]}}, "fermi_level_below_the_valence_band_top_eV": {"300 K": [-0.07, -0.01, 0.08, 0.27], "600 K": [-0.22, -0.1, 0.04, 0.26], "900 K": [-0.39, -0.21, -0.02, 0.24]}, "conductivity_mass_in_electron_masses": {"300 K": [0.89, 0.92, 1.1, 1.2], "600 K": [1.1, 1.1, 1.1, 1.3], "900 K": [1.2, 1.2, 1.2, 1.3]}, "seebeck_mass_in_electron_masses": {"300 K": [0.86, 0.9, 1.2, 1.5], "600 K": [1.2, 1.2, 1.3, 1.6], "900 K": [1.4, 1.4, 1.4, 1.7]}, "highest_power_factor_over_relaxation_time_1e10_W_per_m_K2_s": {"300 K": 6.0, "600 K": 18, "900 K": 36}, "doping_at_that_power_factor_per_cm3": {"300 K": 3e+20, "600 K": 6e+20, "900 K": 1e+21}, "seebeck_coefficient_at_that_power_factor_microvolt_per_K": {"300 K": 95, "600 K": 118, "900 K": 129}, "with_a_coefficient_of_at_least_100_microvolt_per_K": {"highest_power_factor_over_relaxation_time_1e10_W_per_m_K2_s": {"300 K": 6.0}, "doping_at_that_power_factor_per_cm3": {"300 K": 2e+20}, "seebeck_coefficient_at_that_power_factor_microvolt_per_K": {"300 K": 100}}, "gap_of_these_bands_eV": 2.01}, "structure": {"cell": {"a": 4.199, "c": 4.206}, "sites": [["La", "1a", 0, 0, 0], ["Se", "1d", "1/3", "2/3", 0.5], ["F", "1e", "2/3", "1/3", 0]], "relaxed_in": "r²SCAN", "starting_structure": "a calculated one from the Alexandria database"}, "ground_state": {"method": "r²SCAN", "program": "dft", "energy_above_hull_meV_per_atom": 16, "magnetic_order": "none"}, "notes_on_the_results": {"notes": ["The bands are r²SCAN's, corrected by a fit to HSE06's own levels at 63 k-points. Near the edges the fit misses a point that is left out of it by about 5 meV, on average.", "The bands have a gap of 2.01 eV, against a gap of 1.59 eV in r²SCAN with spin–orbit coupling. HSE06 places f bands only roughly, so these results would be unreliable if the narrow f bands of La lay near a band edge, which this calculation doesn't tell.", "Within 0.3 eV of their top, the valence bands have maxima at Γ (one valley) and at Γ (one valley, 0.07 eV lower).", "The highest power factor is sought among the dopings of 10¹⁷ to 10²¹ per cm³ that give the coefficient the carriers' own sign, and leave the Fermi level within 0.5 eV of the gap. At 900 K it is still rising at one of those limits. At 300 K its coefficient is under 100 μV/K in size, so the carriers' own conduction of heat would leave a poor thermoelectric.", "The remaining notes are on the crystal's structure and ground state.", "The crystal lies 16 meV per atom above another structure of this formula, one from the Materials Project in space group P6_3/mmc."]}, "run_times": {"this_property": ["r²SCAN+SOC single point with band energies, 5 runs (3 atoms, 6×6×6 k-mesh): from 10 s (bands at 3 k-points) to 19 s (bands at 37 k-points) on 4 vCPUs (Intel Xeon), summing to 72 s.", "Gaussian-process model of a hybrid's correction to the bands, 3 runs: 1 to 2 s each on 4 vCPUs (AMD EPYC), summing to 5 s.", "HSE06+SOC single point with band energies, 2 runs (3 atoms, 5×5×5 k-mesh, light settings): 64 s (bands at 20 k-points) and 80 s (bands at 28 k-points) on 16 vCPUs (Intel Xeon).", "BoltzTraP2, band interpolation and Boltzmann transport (3 atoms, 8 bands, 86 irreducible k-points): 8 s on 4 vCPUs (AMD EPYC).", "BoltzTraP2, band interpolation and search for valleys (3 atoms, 8 bands, 86 irreducible k-points): 4 s on 4 vCPUs (AMD EPYC).", "Together these used 44 vCPU-minutes."]}}